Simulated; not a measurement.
{"formula": "Sc4SeBr6", "space_group": "Pbam", "property": "relaxed structure and formation energy", "method": {"name": "r²SCAN+rVV10", "program": "dft", "known_error": "On compounds with a large volume per atom in our tests, it missed measured formation enthalpies by 0.06 eV per atom and volumes by 1.7% on average. Its competing phases and elements may have used any of our builds. Put on one zero, their energies agreed within 0.13 meV per atom in nine of ten, but about one magnetic run in fifty ended in another state."}, "notes": ["A learned potential took the relaxation's first steps, and DFT finished it. No distortion of lower symmetry was looked for, except any that an order of spins or orbitals brings, so the crystal may be unstable against one.", "The hull is built from a list of measured and predicted phases of these elements, in the same method. Most of those were relaxed by a learned potential and then loosely by DFT, which in a few left the potential's cell as it was.", "In our tests the cohesive energies of 22 transition metals missed by 0.4 eV per atom on average, and a compound carries its elements' errors in proportion.", "The states at the Fermi level are averaged over about 0.1 eV.", "A label such as Sc1 counts that element's sites, in the structure's order.", "The formation energy is relative to hcp Sc (ferromagnetic in r²SCAN+rVV10, unlike the real metal; the moments lower that metal by about 40 meV per Sc atom), trigonal Se and solid Br₂.", "Our list of phases has no other structure of this formula, so none was compared."], "values": {"formation_energy_eV_per_atom": -1.793, "energy_above_hull_meV_per_atom": 14, "cohesive_energy_eV_per_atom": 4.38, "band_gap_eV": 0.0, "states_at_fermi_level_per_eV_per_atom": 0.39, "unenhanced_sommerfeld_coefficient_mJ_per_K2_per_mol_of_atoms": 0.92, "density_g_per_cm3": 3.95, "volume_Å3_per_atom": 28.21, "magnetic_order": "none", "dimensions_of_bonding": 3, "is_polar": false, "nearest_neighbours_Å": {"Sc–Se": 2.54, "Sc–Br": 2.73}, "neighbours": {"Sc1": "1 Se at 2.54 Å and 5 Br (2 at 2.73, 2 at 2.74 and 1 at 2.79 Å) [ScSeBr₅ octahedron, angles 84 to 95°]", "Sc2": "2 Se at 2.60 Å, 4 Br (1 at 2.76, 1 at 2.77 and 2 at 2.78 Å) and 1 Sc at 3.48 Å [ScSe₂Br₄ octahedron, angles 86 to 96°]", "Se": "6 Sc (2 at 2.54 and 4 at 2.60 Å)", "Br1": "3 Sc (2 at 2.78 and 1 at 2.79 Å)", "Br2": "3 Sc (2 at 2.74 and 1 at 2.76 Å)", "Br3": "3 Sc (2 at 2.73 and 1 at 2.77 Å)"}, "lowest_mixture_of_other_formulas": [{"formula": "ScBr2", "space_group": "R3m", "share_of_atoms": 0.545, "formation_energy_eV_per_atom": -1.782, "structure_is_from": "Alexandria"}, {"formula": "Sc2SeBr2", "space_group": "R-3m", "share_of_atoms": 0.455, "formation_energy_eV_per_atom": -1.835, "structure_is_from": "Alexandria"}], "energy_above_that_mixture_meV_per_atom": 14}, "structure": {"cell": {"a": 12.366, "b": 13.033, "c": 3.851}, "sites": [["Sc", "4g", 0.1257, 0.1544, 0], ["Sc", "4h", 0.1114, 0.9184, 0.5], ["Se", "2a", 0, 0, 0], ["Br", "4g", 0.2429, 0.8288, 0], ["Br", "4h", 0.0124, 0.2581, 0.5], ["Br", "4h", 0.24, 0.5778, 0.5]], "relaxed_in": "r²SCAN+rVV10", "before_relaxation": {"source": "a guess, made by putting other elements into another crystal's structure, and relaxing or resizing it with learned potentials", "space_group": "Pbam", "cell": {"a": 12.649, "b": 13.117, "c": 3.805}, "sites": [["Sc", "4g", 0.1301, 0.1479, 0], ["Sc", "4h", 0.1068, 0.9117, 0.5], ["Se", "2a", 0, 0, 0], ["Br", "4g", 0.2287, 0.8145, 0], ["Br", "4h", 0.0246, 0.2567, 0.5], ["Br", "4h", 0.242, 0.5646, 0.5]]}}, "notes_on_the_results": {"notes": ["Through its 1 Se and 5 Br, Sc1 shares edges with 6 Sc, and corners with 3 Sc (Sc–Se/Br–Sc 133 to 180°). Through its 2 Se and 4 Br, Sc2 shares edges with 7 Sc, and corners with 4 Sc (Sc–Br/Se–Sc 133 to 180°).", "No lower state came from starting with parallel or opposed spins."]}, "run_times": {"relaxation_and_ground_state": ["The learned potential PET-MAD, first guess at the structure, which DFT may not use (22 atoms): 16 s on 4 vCPUs (AMD EPYC).", "r²SCAN+rVV10 single point, 10 runs: from 17 s (22 atoms, 20 k-points, spin-polarised) to 37 s (22 atoms, 32 k-points, spin-polarised, light settings) on 16 vCPUs, summing to 4.3 min.", "r²SCAN+rVV10 single point (22 atoms, 32 k-points, light settings): 33 s on 4 vCPUs (Intel Xeon).", "r²SCAN+rVV10 relaxation (22 atoms, 56 k-points, 5 steps): 34 s on 16 vCPUs (Intel Xeon).", "r²SCAN+rVV10 single point with band energies (22 atoms, 90 k-points, bands at 94 k-points): 54 s on 16 vCPUs (Intel Xeon).", "Together these used 95 vCPU-minutes."]}}